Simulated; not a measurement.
{"formula": "Ge8Te7Se", "space_group": "R3m", "property": "Bader charges", "method": {"name": "r²SCAN+rVV10, with Bader's analysis of the density", "program": "our DFT code", "known_error": "In our tests on over 100 crystals, our DFT code's and VASP's mean charges of an element differed by 0.01 e in the median, and by about 0.3 e at most, in perchlorates, where our DFT code's match a calculation with all the electrons."}, "notes": ["Sites are numbered by element in the order of the structure's list, and are given only where an element's atoms differ by 0.05 e or more.", "A Bader charge is not an oxidation state: in a salt it's usually smaller, and in an alloy it also counts how the atoms share the space.", "Our own script averages the atoms' charges, and gives any maximum of the density on a bond between two like atoms of a non-metal or metalloid to those atoms.", "The values leave out spin–orbit coupling."], "caution": "The crystal's structure or ground state is in some doubt; see the notes after the results.", "structure": {"cell": {"a": 8.284, "c": 21.624}, "sites": [["Ge", "3a", 0, 0, 0], ["Ge", "3a", 0, 0, 0.4993], ["Ge", "9b", 0.1585, 0.8415, 0.8318], ["Ge", "9b", 0.1654, 0.8346, 0.334], ["Te", "3a", 0, 0, 0.2663], ["Te", "9b", 0.1665, 0.8335, 0.0991], ["Te", "9b", 0.1666, 0.8334, 0.5991], ["Se", "3a", 0, 0, 0.7716]], "relaxed_in": "r²SCAN+rVV10", "starting_structure": "an ordered model of a disordered alloy, made by putting other elements into a structure from the Materials Project or the Crystallography Open Database and relaxing it with the learned potential PET-OMat"}, "values": {"mean_charges_e": {"Ge": 0.43, "Te": -0.4, "Se": -0.67}, "charges_of_unlike_sites_e": {"Ge1": 0.39, "Ge2": 0.39, "Ge3": 0.48, "Ge4": 0.42}, "mean_basin_volumes_Å3": {"Ge": 20.8, "Te": 33.3, "Se": 28.7}}, "ground_state": {"method": "r²SCAN+rVV10", "program": "our DFT code", "energy_above_hull_meV_per_atom": 37, "magnetic_order": "none"}, "notes_on_the_results": {"notes": ["The remaining notes are on the crystal's structure and ground state.", "In r²SCAN+rVV10, a gap as narrow as this crystal's is often half the real one, or less."]}, "run_times": {"this_property": ["Our DFT code, r²SCAN+rVV10 single point with Bader charges (16 atoms, 98 k-points): 35 s on 4 vCPUs (AMD EPYC)."]}}